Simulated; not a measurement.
{"formula": "CuMnIO6", "space_group": "P4_2nm", "property": "Bader charges", "method": {"name": "r²SCAN, with Bader's analysis of the density", "program": "our DFT code", "known_error": "In our tests on over 100 crystals, our DFT code's and VASP's mean charges of an element differed by 0.01 e in the median, and by about 0.3 e at most, in perchlorates, where our DFT code's match a calculation with all the electrons."}, "notes": ["Sites are numbered by element in the order of the structure's list, and are given only where an element's atoms differ by 0.05 e or more.", "A Bader charge is not an oxidation state: in a salt it's usually smaller, and in an alloy it also counts how the atoms share the space.", "Our own script averages the atoms' charges, and gives any maximum of the density on a bond between two like atoms of a non-metal or metalloid to those atoms.", "The values leave out spin–orbit coupling.", "The remaining notes are on the crystal's structure and ground state.", "r²SCAN can choose the wrong magnetic order, or give one to a crystal that really has none."], "caution": "The crystal's structure or ground state is in some doubt; see the notes after the results.", "values": {"mean_charges_e": {"Cu": 1.29, "Mn": 1.89, "I": 3.44, "O": -1.1}, "charges_of_unlike_sites_e": {"O1": -1.08, "O2": -1.1, "O3": -1.14}, "mean_basin_volumes_Å3": {"Cu": 8.4, "Mn": 7.6, "I": 9.2, "O": 11.9}}, "structure": {"cell": {"a": 4.663, "c": 8.899}, "sites": [["Cu", "2a", 0, 0, 0], ["Mn", "2a", 0, 0, 0.3308], ["I", "2a", 0, 0, 0.6669], ["O", "4c", 0.185, 0.185, 0.5004], ["O", "4c", 0.1925, 0.1925, 0.8256], ["O", "4c", 0.2058, 0.2058, 0.1693]], "relaxed_in": "r²SCAN", "starting_structure": "a calculated one from the Alexandria database"}, "ground_state": {"method": "r²SCAN", "program": "our DFT code", "energy_above_hull_meV_per_atom": 95, "magnetic_order": "antiferromagnetic"}, "notes_on_the_results": {"notes": ["The remaining notes are on the crystal's structure and ground state.", "Without a U, the gap in r²SCAN of a compound with moments on an open d shell can be several times too narrow."]}, "run_times": {"this_property": ["Our DFT code, r²SCAN single point with Bader charges (18 atoms, 192 k-points, spin-polarised): 58 s on 16 vCPUs (Intel Xeon)."]}}